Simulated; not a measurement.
{"material": "Cu₂Al₃", "family": "compounds of solder joints and wire bonds", "design": {"compound": "Cu2Al3", "pad": "Cu", "solder": "Al"}, "formula": "Cu2Al3", "started_from": "a structure of the plain compound from a list of calculated crystals, which a learned potential may have relaxed", "space_group_of_that_start": "P-3m1", "method": "r²SCAN, at 0 K, with the cell and atoms relaxed and without spin–orbit coupling", "check_against_measurements": {"summary": "For plain compounds the change of volume passed its check against diffraction, where differences between two missed by 1.6 percentage points (root mean square, 106 crystals), or 2.1 for those of Fe and Co (19). Differences in the heat missed calorimetry's by 11 kJ for each mole of atoms on 44 crystals, and by 9 on 8 of Fe and Co. Young's modulus was compared with measurements on 15, one of them calculated in another structure, while Fe₃Al, tried later, gave no value. The energy above rivals is unchecked.", "properties": {"change of volume": {"bar": "met", "least_change_taken_as_resolved": "2.2 percentage points"}, "heat of reaction": {"bar": "missed, with an error in a change of 11 kJ for each mole of atoms, against a bar of 8 and 27 for predicting no change", "least_change_taken_as_resolved": "11.1 kJ/mol of atoms"}, "Young's modulus": {"bar": "missed, with an error in a ratio of a factor of 1.33, against a bar of 1.22 and 1.58 for predicting no change", "least_change_taken_as_resolved": "34%"}}}, "warnings": "The compound is in the lowest of the ordered structures that were tried, which isn't always the one that is known, and it may form only when hot or under pressure. Most measured compounds of Cu, Ni, Fe and Co give out more heat than is calculated, so a positive heat needn't mean that one doesn't form. The rivals are the elements and a list of binary compounds, calculated in the same way, with no solid solutions or ternary compounds. Phonons aren't tested.", "volume_change_on_forming_from_the_solid_elements_percent": 2.93, "heat_of_formation_kJ_per_mole_of_atoms": -18.62, "energy_above_its_rivals_kJ_per_mole_of_atoms": -0.18, "rivals_lowest_mixture_by_shares_of_the_atoms": {"CuAl": 0.4, "CuAl2": 0.6}, "largest_move_of_an_atom_on_relaxing_angstrom": 0.02, "largest_strain_of_the_cells_shape_percent": 0.1, "passes_the_test_of_stability": true, "test_of_stability": "On relaxing, no atom moves by over 0.6 Å and the cell's shape strains by at most 12%. The crystal also lies at most 5 kJ for each mole of atoms above its rivals, or, if the compound without additives already lies above its own rivals, at most 5 kJ more than that.", "volume_cubic_angstrom_per_atom": 14.537, "density_g_per_cm3": 4.753, "structure_before_relaxing": {"cell_angstrom": [[4.1355, 0.0, 0.0], [-2.0678, 3.5815, 0.0], [0.0, 0.0, 5.0276]], "symbols": ["Al", "Al", "Al", "Cu", "Cu"], "fractional_positions": [[0.0, 0.0, 0.0], [0.33333, 0.66667, 0.35254], [0.66667, 0.33333, 0.64746], [0.33333, 0.66667, 0.84316], [0.66667, 0.33333, 0.15684]]}, "structure_after_relaxing": {"cell_angstrom": [[4.1005, -0.0, 0.0], [-2.0502, 3.5511, 0.0], [0.0, 0.0, 4.9917]], "symbols": ["Al", "Al", "Al", "Cu", "Cu"], "fractional_positions": [[0.0, 0.0, 0.0], [0.33333, 0.66667, 0.35014], [0.66667, 0.33333, 0.64986], [0.33333, 0.66667, 0.84003], [0.66667, 0.33333, 0.15997]]}, "hill_moduli_GPa": {"young": 168.4, "bulk": 117.7, "shear": 66.8}, "elastic_constants_in_the_relaxed_structures_axes_GPa": [[216.9, 85.4, 48.1, 26.3, 0.0, 0.0], [85.4, 216.9, 48.1, -26.3, 0.0, -0.0], [48.1, 48.1, 262.3, -0.0, 0.0, 0.0], [26.3, -26.3, -0.0, 64.4, 0.0, -0.0], [0.0, 0.0, 0.0, 0.0, 64.4, 26.3], [0.0, -0.0, 0.0, -0.0, 26.3, 65.8]], "elasticity": "Voigt order xx, yy, zz, yz, xz, xy, with engineering shears, from stresses under strains of about 1% with the atoms relaxed. The moduli are Hill's means for random grains.", "run_times": ["r²SCAN relaxation of the cell, 2 runs (5 atoms): 25 to 57 s each on 4 vCPUs (AMD EPYC).", "r²SCAN relaxation in a strained cell, 4 runs (5 atoms): 90 to 145 s each on 16 vCPUs (Intel Xeon).", "r²SCAN relaxation in a strained cell, 2 runs (5 atoms): 121 to 125 s each on 4 vCPUs (AMD EPYC).", "r²SCAN bands in the DFT code (5 atoms): 11 s on 16 vCPUs (AMD EPYC)."]}